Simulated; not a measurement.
{"material": "amorphous Si₅₈Mg₃₄Ca₈ oxynitride with 24% N", "family": "silicate glasses and oxynitrides", "design": {"base": "Si", "second": "Mg", "second_percent": 34, "third": "Ca", "third_percent": 8, "fourth": null, "fourth_percent": 0, "nitrogen": 24}, "nominal_atomic_percent": {"Ca": 3.32, "Mg": 14.1, "N": 14.04, "O": 44.47, "Si": 24.06}, "method": "One cell of this glass, which learned potentials quenched from the melt and DFT then relaxed. One cell's values scatter about the glass's. Springs kept the hot anions from pairing. So fast a quench leaves more disorder than a real glass has, and the composition may really crystallise or unmix. VASP then calculated the cells in r²SCAN+rVV10 at one k-point, without spin. A cell counts as relaxed if no force is over 0.15 eV/Å. A learned potential proposes how the ions follow a strain or a field, and directions in which it slides are pinned. That can leave one cell's modulus a fifth too high. The moduli are Voigt's averages, an upper bound. Neighbours are counted within 1.32 times the cation's usual distance to its three nearest anions, and their means are over the cations. The mean bond length averages each kind of bond's median. The formation energy is from the elements' crystals and molecules, whose runs had their own cutoff and k-meshes, with no correction. The electrons' responses are plain r²SCAN's. The spectrum is of independent electrons on a finer mesh, with the empty bands raised by HSE06's shift. Tauc's line is fitted where α is 30,000 to 200,000 per cm, and no gap is given where it ends well below the cells' lowest transitions. The index is at 633 nm, from ε∞ in a finite field, with that spectrum's dispersion.", "check_against_measurements": {"summary": "Against measurements on dense films and bulk glasses of oxides and oxynitrides, this method's mean error, and its root-mean-square error in a change, were: density 1% low and 5% (45 cases); Young's modulus 18% low and 21% (29 cases); index 1% high and 3% (34 cases); dielectric constant κ 3% low and 37% (76 cases); Tauc gap 13% low and 23% (31 cases, and 1 with no value). Over amorphous materials of all sorts, they were 1% high and 2% for 50 bond lengths, and 1% high and 13% for 53 coordination numbers. No formation energy or thermal conductivity was compared.", "properties": {"density": {"bar": "met", "least_change_taken_as_resolved": "12%"}, "Young's modulus": {"bar": "missed, with an error in a change of 21% (23% among films), against a bar of 11% and 64% for predicting no change", "least_change_taken_as_resolved": "26%"}, "refractive index": {"bar": "missed, with an error in a change of 4.1% among films, against a bar of 3.5% and 19% for predicting no change", "least_change_taken_as_resolved": "7%"}, "dielectric constant κ": {"bar": "missed, with an error in a change of 37% (45% among films), against a bar of 15% and 90% for predicting no change", "least_change_taken_as_resolved": "45%"}, "Tauc gap": {"bar": "missed, with an error in a change of 23%, against a bar of 9% and 39% for predicting no change", "least_change_taken_as_resolved": "26%"}, "mean bond length": {"bar": "missed, with an error in a change of 2.7% among films, against a bar of 2% and 22% for predicting no change", "least_change_taken_as_resolved": "4%"}, "mean coordination number": {"bar": "missed, with an error in a change of 13% (15% among films), against a bar of 10% and 69% for predicting no change", "least_change_taken_as_resolved": "17%"}}}, "atoms_in_the_cell": {"Ca": 4, "Mg": 14, "N": 14, "O": 45, "Si": 24}, "density_g_per_cm3": 2.735, "youngs_modulus_gpa": 106.048, "mean_coordination": 4.381, "mean_bond_length_angstrom": 1.908, "formation_energy_ev_per_atom": -2.532, "bulk_modulus_gpa": 82.63, "shear_modulus_gpa": 41.229, "failures": [], "structure_from_the_learned_potential": {"cubic_cell_side_angstrom": 10.862, "positions_angstrom": {"Ca": [[2.935, 7.831, 1.739], [8.544, 6.036, 0.171], [7.698, 0.798, 8.141], [5.046, 7.515, 4.771]], "Mg": [[3.082, 1.632, 4.465], [1.646, 5.245, 9.936], [10.057, 6.209, 4.586], [10.793, 6.864, 8.37], [7.273, 5.118, 5.636], [1.643, 1.137, 2.053], [4.612, 4.048, 5.462], [9.219, 2.332, 1.005], [7.156, 8.534, 7.198], [5.314, 2.259, 10.475], [0.867, 10.166, 0.355], [6.251, 8.549, 1.916], [8.638, 1.408, 4.266], [3.286, 8.528, 8.813]], "N": [[5.453, 10.458, 1.642], [0.314, 6.947, 1.073], [6.263, 0.641, 6.392], [9.432, 7.675, 3.312], [10.684, 0.874, 1.216], [7.252, 9.435, 9.262], [1.944, 4.784, 1.269], [9.476, 10.427, 3.489], [9.435, 9.196, 0.836], [3.797, 10.373, 7.767], [2.059, 6.866, 8.63], [4.231, 5.968, 6.749], [4.407, 8.894, 10.607], [1.637, 10.283, 9.373]], "O": [[0.665, 3.005, 6.736], [6.475, 2.496, 8.991], [0.703, 9.162, 2.452], [4.627, 4.48, 1.881], [8.658, 2.784, 2.857], [0.029, 8.863, 7.622], [0.782, 5.721, 3.588], [0.45, 9.124, 5.091], [9.313, 7.594, 9.49], [3.07, 4.673, 3.91], [2.846, 2.484, 2.567], [7.289, 5.095, 2.125], [9.799, 2.343, 8.561], [5.819, 5.295, 4.268], [4.999, 2.459, 4.386], [2.677, 10.36, 1.257], [6.278, 3.785, 6.598], [5.195, 6.964, 2.397], [8.833, 3.698, 10.596], [9.897, 4.82, 1.992], [5.864, 5.06, 8.848], [9.133, 1.83, 6.059], [6.85, 7.627, 0.251], [4.318, 0.062, 4.962], [8.757, 9.005, 5.744], [2.428, 1.902, 8.514], [9.726, 10.316, 9.31], [1.345, 0.501, 3.906], [6.081, 2.235, 1.296], [3.133, 2.804, 6.075], [6.865, 6.611, 6.832], [3.979, 0.775, 10.257], [8.718, 4.881, 4.422], [6.996, 8.827, 3.704], [0.171, 0.491, 7.241], [2.869, 7.328, 3.958], [5.349, 7.565, 8.723], [2.437, 4.379, 8.145], [8.022, 0.606, 1.358], [10.161, 6.909, 6.358], [10.64, 4.964, 9.192], [8.271, 4.358, 8.12], [5.483, 8.924, 6.35], [1.766, 5.808, 5.973], [6.804, 0.854, 3.647]], "Si": [[2.974, 0.408, 8.882], [0.366, 10.109, 3.802], [6.468, 0.871, 1.988], [5.979, 8.446, 9.994], [8.808, 9.052, 9.975], [5.688, 1.116, 4.876], [5.717, 5.442, 2.651], [10.355, 1.955, 7.049], [0.263, 10.27, 8.431], [9.46, 3.853, 9.131], [5.538, 6.265, 7.749], [9.439, 10.722, 1.704], [4.911, 10.419, 6.522], [8.579, 4.374, 2.908], [6.694, 3.837, 8.139], [2.668, 5.9, 7.393], [3.102, 4.055, 2.335], [4.175, 10.366, 0.556], [2.193, 2.98, 7.327], [2.203, 5.967, 4.424], [0.557, 5.521, 1.916], [8.543, 8.947, 4.012], [10.313, 8.1, 1.927], [10.294, 8.489, 6.168]]}}, "structure_relaxed_by_dft": {"cubic_cell_side_angstrom": 10.828, "positions_angstrom": {"Ca": [[2.929, 7.814, 1.737], [8.485, 6.015, 0.158], [7.676, 0.787, 8.105], [5.037, 7.486, 4.767]], "Mg": [[3.069, 1.623, 4.447], [1.651, 5.255, 9.914], [10.048, 6.172, 4.582], [10.751, 6.836, 8.344], [7.266, 5.094, 5.623], [1.64, 1.14, 2.033], [4.601, 4.033, 5.438], [9.185, 2.326, 0.993], [7.15, 8.508, 7.173], [5.285, 2.274, 10.455], [0.856, 10.115, 0.375], [6.237, 8.535, 1.917], [8.612, 1.403, 4.259], [3.262, 8.508, 8.777]], "N": [[5.437, 10.439, 1.631], [0.329, 6.925, 1.051], [6.237, 0.641, 6.374], [9.407, 7.643, 3.31], [10.648, 0.876, 1.207], [7.21, 9.398, 9.224], [1.961, 4.762, 1.25], [9.448, 10.394, 3.482], [9.409, 9.165, 0.827], [3.775, 10.346, 7.751], [2.039, 6.864, 8.592], [4.211, 5.946, 6.706], [4.372, 8.865, 10.579], [1.623, 10.249, 9.361]], "O": [[0.655, 3.012, 6.713], [6.459, 2.479, 8.974], [0.701, 9.129, 2.448], [4.632, 4.467, 1.853], [8.628, 2.766, 2.845], [0.026, 8.831, 7.614], [0.791, 5.693, 3.559], [0.464, 9.1, 5.088], [9.27, 7.562, 9.46], [3.084, 4.658, 3.891], [2.855, 2.47, 2.552], [7.278, 5.092, 2.108], [9.783, 2.324, 8.557], [5.816, 5.272, 4.253], [4.981, 2.449, 4.353], [2.661, 10.334, 1.267], [6.251, 3.764, 6.571], [5.18, 6.952, 2.39], [8.783, 3.697, 10.562], [9.872, 4.8, 1.966], [5.847, 5.046, 8.82], [9.086, 1.821, 6.058], [6.825, 7.616, 0.253], [4.296, 0.052, 4.945], [8.735, 8.987, 5.736], [2.397, 1.904, 8.505], [9.668, 10.289, 9.265], [1.344, 0.512, 3.894], [6.077, 2.259, 1.301], [3.126, 2.794, 6.06], [6.844, 6.593, 6.805], [3.958, 0.785, 10.236], [8.707, 4.854, 4.412], [6.969, 8.795, 3.708], [0.179, 0.488, 7.21], [2.867, 7.312, 3.952], [5.302, 7.535, 8.698], [2.441, 4.374, 8.129], [7.99, 0.601, 1.346], [10.121, 6.878, 6.348], [10.613, 4.947, 9.166], [8.252, 4.335, 8.077], [5.469, 8.89, 6.342], [1.746, 5.775, 5.947], [6.792, 0.843, 3.639]], "Si": [[2.953, 0.412, 8.866], [0.368, 10.079, 3.794], [6.447, 0.884, 1.986], [5.936, 8.422, 9.959], [8.759, 9.02, 9.947], [5.667, 1.106, 4.859], [5.71, 5.431, 2.637], [10.323, 1.951, 7.034], [0.256, 10.241, 8.412], [9.433, 3.841, 9.105], [5.511, 6.246, 7.715], [9.409, 10.693, 1.694], [4.891, 10.385, 6.51], [8.562, 4.357, 2.892], [6.672, 3.816, 8.112], [2.652, 5.892, 7.365], [3.113, 4.039, 2.315], [4.154, 10.337, 0.562], [2.185, 2.981, 7.311], [2.203, 5.943, 4.406], [0.568, 5.494, 1.888], [8.519, 8.916, 4.003], [10.284, 8.06, 1.916], [10.271, 8.46, 6.158]]}}, "run_times": ["melt and quench on the learned potential PET-MAD-S 1.6 (with VASP's single points, to correct its pressure), 6 runs (99 to 101 atoms): 5,185 to 7,983 s each on 4 vCPUs (AMD EPYC).", "r²SCAN+rVV10 relaxation in VASP, 6 runs (99 to 101 atoms): 225 to 579 s each on 16 vCPUs (AMD EPYC, Intel Xeon).", "r²SCAN response to a field in VASP, 4 runs (99 to 101 atoms): 899 to 1,563 s each on 16 vCPUs (AMD EPYC).", "r²SCAN+rVV10 force constants in VASP, 4 runs (99 to 101 atoms): 398 to 782 s each on 16 vCPUs (AMD EPYC, Intel Xeon).", "r²SCAN+rVV10 elastic constants in VASP, 6 runs (99 to 101 atoms): 572 to 1,198 s each on 16 vCPUs (AMD EPYC, Intel Xeon).", "HSE06 levels in VASP, 4 runs (99 to 101 atoms): 80 to 127 s each on 16 vCPUs (AMD EPYC, Intel Xeon).", "r²SCAN optical spectrum in VASP, 4 runs (99 to 101 atoms): 428 to 636 s each on 16 vCPUs (AMD EPYC, Intel Xeon)."]}